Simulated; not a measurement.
{"series": "Monolayers with As on the site of a cation beside H as an adatom", "what_changes": "the host", "about": "These values are gathered from the members' own records, and the series may have further members that aren't given here. A pair of members is compared in the methods that have both. The methods disagree on it if two put it in opposite orders, each by more than any stated margin, and it's otherwise too close to tell if one is within that margin. Signs are counted likewise. A percentage is null where the mean size is within the margin. Agreement between methods doesn't show that they're right.", "quantities": [{"quantity": "the neutral defect's formation energy, with every element from its own phase, in eV", "methods_and_checks": ["Plane-wave DFT, of single defects or pairs in free-standing monolayers, in cells of 72 to 252 sites at Γ, with no spin–orbit coupling. Each charge's lowest shape and spin was searched for, and charged cells are corrected to a lone defect. HSE06, r²SCAN+rVV10 and rev-vdW-DF2 are relaxed on their own lattices. The screened hybrid, whose exact exchange follows the sheet's screening, is a single point on HSE06's structure. X_Y is X on a site of Y, v a vacancy, ad an adatom and i an interstitial. The levels missed their lab check, by about 15% of the gap against 12 that were measured on substrates, and ordered those no better than chance. HSE06's type of doping was right in 24 of 26 cases. No formation energy was checked against a measurement."], "members": [{"member": "As_B–H_ad in h-BN", "note": "The defect bends or strains the whole cell, so its energies depend on the cell's size, and a substrate would change them.", "HSE06": 4.89, "r²SCAN+rVV10": 4.85, "rev-vdW-DF2": 4.82}, {"member": "As_In–H_ad in InSe", "note": "At the charge 0 the same atoms were 0.2 eV lower as another defect, in HSE06, which isn't counted.", "HSE06": 2.75, "r²SCAN+rVV10": 2.79, "rev-vdW-DF2": 2.51}, {"member": "As_Sn–H_ad in SnS₂", "HSE06": 1.32, "r²SCAN+rVV10": 1.43, "rev-vdW-DF2": 1.06}], "agreement": {"margin": 0.1, "all methods": {"on_each_member's_sign": {"agree": 3, "disagree": 0}, "on_each_pair's_order": {"agree": 3, "disagree": 0}}, "r²SCAN+rVV10 against HSE06": {"on_each_member's_sign": {"agree": 3, "disagree": 0}, "on_each_pair's_order": {"agree": 3, "disagree": 0}, "mean_difference": 0.0367, "mean_absolute_difference_as_percent_of_the_mean_size": 2.1, "mean_absolute_difference_in_changes_between_members_as_percent_of_their_mean_size": 4.2}, "rev-vdW-DF2 against HSE06": {"on_each_member's_sign": {"agree": 3, "disagree": 0}, "on_each_pair's_order": {"agree": 3, "disagree": 0}, "mean_difference": -0.19, "mean_absolute_difference_as_percent_of_the_mean_size": 6.4, "mean_absolute_difference_in_changes_between_members_as_percent_of_their_mean_size": 5.3}}}, {"quantity": "the (+1/0) level, in eV above the middle of each method's own gap", "methods_and_checks": ["Plane-wave DFT, of single defects or pairs in free-standing monolayers, in cells of 72 to 252 sites at Γ, with no spin–orbit coupling. Each charge's lowest shape and spin was searched for, and charged cells are corrected to a lone defect. HSE06, r²SCAN+rVV10 and rev-vdW-DF2 are relaxed on their own lattices. The screened hybrid, whose exact exchange follows the sheet's screening, is a single point on HSE06's structure. X_Y is X on a site of Y, v a vacancy, ad an adatom and i an interstitial. The levels missed their lab check, by about 15% of the gap against 12 that were measured on substrates, and ordered those no better than chance. HSE06's type of doping was right in 24 of 26 cases. No formation energy was checked against a measurement."], "members": [{"member": "As_B–H_ad in h-BN", "note": "HSE06's gap is 5.67 eV.", "HSE06": -1.01, "screened hybrid": -0.86, "r²SCAN+rVV10": -1.36, "rev-vdW-DF2": -1.12}, {"member": "As_In–H_ad in InSe", "note": "HSE06's gap is 2.27 eV. At the charge +1 the same atoms were 0.2 eV lower as another defect, in r²SCAN+rVV10's rough search, which isn't counted. At the charge 0 the same atoms were 0.2 eV lower as another defect, in HSE06, which isn't counted.", "HSE06": 0.37, "screened hybrid": 0.28, "r²SCAN+rVV10": 0.18, "rev-vdW-DF2": 0.37}, {"member": "As_Sn–H_ad in SnS₂", "note": "HSE06's gap is 2.52 eV.", "HSE06": -0.57, "screened hybrid": -0.56, "r²SCAN+rVV10": -0.61, "rev-vdW-DF2": -0.64}], "agreement": {"margin": 0.1, "all methods": {"on_each_member's_sign": {"agree": 3, "disagree": 0}, "on_each_pair's_order": {"agree": 3, "disagree": 0}}, "screened hybrid against HSE06": {"on_each_member's_sign": {"agree": 3, "disagree": 0}, "on_each_pair's_order": {"agree": 3, "disagree": 0}, "mean_difference": 0.0233, "mean_absolute_difference_as_percent_of_the_mean_size": 12.8, "mean_absolute_difference_in_changes_between_members_as_percent_of_their_mean_size": 17.4}, "r²SCAN+rVV10 against HSE06": {"on_each_member's_sign": {"agree": 3, "disagree": 0}, "on_each_pair's_order": {"agree": 3, "disagree": 0}, "mean_difference": -0.193, "mean_absolute_difference_as_percent_of_the_mean_size": 29.7, "mean_absolute_difference_in_changes_between_members_as_percent_of_their_mean_size": 22.5}, "rev-vdW-DF2 against HSE06": {"on_each_member's_sign": {"agree": 3, "disagree": 0}, "on_each_pair's_order": {"agree": 3, "disagree": 0}, "mean_difference": -0.06, "mean_absolute_difference_as_percent_of_the_mean_size": 9.2, "mean_absolute_difference_in_changes_between_members_as_percent_of_their_mean_size": 8.0}}}, {"quantity": "the (0/-1) level, in eV above the middle of each method's own gap", "methods_and_checks": ["Plane-wave DFT, of single defects or pairs in free-standing monolayers, in cells of 72 to 252 sites at Γ, with no spin–orbit coupling. Each charge's lowest shape and spin was searched for, and charged cells are corrected to a lone defect. HSE06, r²SCAN+rVV10 and rev-vdW-DF2 are relaxed on their own lattices. The screened hybrid, whose exact exchange follows the sheet's screening, is a single point on HSE06's structure. X_Y is X on a site of Y, v a vacancy, ad an adatom and i an interstitial. The levels missed their lab check, by about 15% of the gap against 12 that were measured on substrates, and ordered those no better than chance. HSE06's type of doping was right in 24 of 26 cases. No formation energy was checked against a measurement."], "members": [{"member": "As_B–H_ad in h-BN", "note": "HSE06's gap is 5.67 eV.", "HSE06": 1.52, "screened hybrid": 1.77, "r²SCAN+rVV10": 1.19, "rev-vdW-DF2": 1.24}, {"member": "As_In–H_ad in InSe", "note": "HSE06's gap is 2.27 eV. At the charge 0 the same atoms were 0.2 eV lower as another defect, in HSE06, which isn't counted. At the charge -1 the same atoms were 0.5 eV lower as another defect, in r²SCAN+rVV10's rough search, which isn't counted.", "HSE06": 0.57, "screened hybrid": 0.59, "r²SCAN+rVV10": 0.51, "rev-vdW-DF2": 0.61}, {"member": "As_Sn–H_ad in SnS₂", "note": "HSE06's gap is 2.52 eV. At the charge -1 the carrier is lower when spread over the cell in HSE06 and r²SCAN+rVV10, where a higher state that holds it is counted. In HSE06 the charge -1 is never the lowest (negative U).", "HSE06": 1.9, "screened hybrid": 1.91, "r²SCAN+rVV10": 1.71}], "agreement": {"margin": 0.1, "all methods": {"on_each_member's_sign": {"agree": 3, "disagree": 0}, "on_each_pair's_order": {"agree": 3, "disagree": 0}}, "screened hybrid against HSE06": {"on_each_member's_sign": {"agree": 3, "disagree": 0}, "on_each_pair's_order": {"agree": 3, "disagree": 0}, "mean_difference": 0.0933, "mean_absolute_difference_as_percent_of_the_mean_size": 7.0, "mean_absolute_difference_in_changes_between_members_as_percent_of_their_mean_size": 18.0}, "r²SCAN+rVV10 against HSE06": {"on_each_member's_sign": {"agree": 3, "disagree": 0}, "on_each_pair's_order": {"agree": 3, "disagree": 0}, "mean_difference": -0.193, "mean_absolute_difference_as_percent_of_the_mean_size": 14.5, "mean_absolute_difference_in_changes_between_members_as_percent_of_their_mean_size": 20.3}, "rev-vdW-DF2 against HSE06": {"on_each_member's_sign": {"agree": 2, "disagree": 0}, "on_each_pair's_order": {"agree": 1, "disagree": 0}, "mean_difference": -0.12, "mean_absolute_difference_as_percent_of_the_mean_size": 15.3, "mean_absolute_difference_in_changes_between_members_as_percent_of_their_mean_size": 33.7}}}]}